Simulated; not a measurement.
{"formula": "CuMnO2", "space_group": "C2/m", "property": "the elastic constants, and the bulk, shear and Young's moduli", "method": {"name": "small strains, starting from the crystal as relaxed in revTPSS", "program": "VASP 6.6.1", "run_in": "revTPSS", "as_run": ["VASP strained the relaxed crystal, in revTPSS."], "in_general": "The cell is strained slightly along each independent direction, its atoms are relaxed, and the elastic constants are read from the stresses, in the ground state's own method and magnetic order. The moduli are Hill's means for a dense polycrystal at 0 K. They say how a perfect crystal gives at first, and nothing of when it yields or breaks. Our DFT code, VASP or ABINIT gives the forces and stresses, and our own scripts fit the constants to them. Outside our DFT code they also relax the atoms, and they correct VASP's stress for its cutoff."}, "notes": ["VASP strained the relaxed crystal, in revTPSS."], "caution": "Some of these results are doubtful; see the notes after them.", "values": {"bulk_modulus_in_GPa": null, "shear_modulus_in_GPa": null, "Young's_modulus_in_GPa": null}, "structure": {"cell": {"a": 5.519, "b": 2.867, "c": 5.899, "beta": 103.14}, "sites": [["Cu", "2a", 0, 0, 0], ["Mn", "2d", 0, 0.5, 0.5], ["O", "4i", 0.0959, 0, 0.3193]], "relaxed_in": "revTPSS", "starting_structure": "a calculated one from the Materials Project"}, "notes_on_the_results": {"notes": ["Stiffness: no reliable result. A strained cell lies 0.7 meV per atom higher than it would if its stress were linear in the strain, so the stresses give no reliable elastic constants. That can happen where a strain lets an open shell's orbitals or spins settle into another state, or where the crystal is near an instability.", "A linear fit to the stresses all the same gives, in GPa, C₁₁ = 126, C₁₂ = 61.0, C₁₃ = 99.8, C₂₂ = 241, C₂₃ = 116, C₃₃ = 377, C₄₄ = 24.7, C₅₅ = 14.9, C₆₆ = 38.3, C₁₅ = 2.2, C₂₅ = 2.2, C₃₅ = 9.1, C₄₆ = −2.5 (atoms relaxed under strains of about 1%, x along a and y in the plane of a and b, averaged over magnetic domains). Hill's mean of those gives a bulk modulus of 126 GPa and a shear modulus of 38.3 GPa. These numbers may be far off, and don't count as results."]}, "run_times": {"this_calculation": ["The learned potential PET-OMat, finite-difference Hessian to precondition DFT's relaxation, 13 runs (8 atoms): 10 to 12 s each on 4 vCPUs (AMD EPYC), summing to 2.3 min.", "VASP, revTPSS relaxation in a fixed cell for the elastic constants, 13 runs (8 atoms, 637 k-points, spin-polarised): from 7.7 min (2 steps) to 31 min (3 steps) on 32 vCPUs, summing to 3.3 h.", "Together these used 106 vCPU-hours."]}}